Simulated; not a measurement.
{"property": "how strain changes a hop's barrier", "host": "θ-Al2O3", "formula": "Al2O3", "defect": "an interstitial Pt", "symbol": "Pt_i", "method": "Plane-wave PAW DFT, in a supercell of 190 sites with one k-point away from Γ, Gaussian smearing of 0.01 eV and no symmetry, at 0 K and without vibrations, dispersion or spin–orbit coupling. The starts are the lowest form and the highest saddle of the lowest path for long-range travel that a search with elastic bands had found in r²SCAN, without strain and with an older build. r²SCAN relaxed the atoms to 0.005 eV/Å without strain, and to 0.01 at each strain of the series. The saddle, to twice those forces, came from a minimum-mode search that tested its curvature and order once but not its ends, and was mostly followed by relaxations across that mode and our own Newton steps along it. HSE06 and PBEsol each moved the atoms again, without strain. Each method has its own lattice and elastic constants, and its cutoff's middle is 570 eV in r²SCAN, 510 eV in HSE06 and 510 eV in PBEsol. Each relaxed cell was searched for lower electronic states. A strained one starts from the unstrained structure and magnetic order, so another form may come lower under strain. Dipoles come from the stress less the perfect supercell's, averaged over the defect's own symmetry.", "known_error": "This kind missed its check against measurements. The main methods missed five measured migration volumes, all small, by 93% of their mean size on average. Only one was in a host with a gap, germanium, where r²SCAN has the right sign but over twice the size. No saddle's anisotropy was checked. A migration volume can depend on the supercell's size, mostly in oxides and Ge. In r²SCAN a larger supercell changed 13 of 77 migration volumes by over 10% and 0.5 Å³, with a median of 19% among those. Ten of them were among the 32 in oxides, and two among the five in Ge.", "definitions": "Strain and stress are positive in tension. The conventional cell's a lies along x and its b in the plane of x and y, and tensors are listed as xx, yy, zz, yz, xz and xy. The elastic dipole is minus the formation energy's slope in the strain, with the atoms' chemical potentials fixed. The relaxation volume is that energy's slope in the pressure, where 1 Å³ is 6.24 meV/GPa. It's the crystal's change of volume at a fixed number of sites. An atom's listed neighbours are only its nearest, and may leave out bonds that are over about a tenth longer. The barrier is the saddle's energy over the lowest form's, which needn't lie beside it, and leaves out the defect's formation. The migration dipole is the saddle's less the mean over the lowest form's orientations, and a positive migration volume means that pressure raises the barrier. Under biaxial strain the crystal is a film on the named plane with a free face, and under uniaxial stress a bar along the named direction with free sides, both by linear elasticity.", "notes": ["This charge needn't be the stable one at a given Fermi level.", "Without strain, one such path runs only along one line, or any equivalent one, and the search found none as low that spreads further."], "host_crystal": {"space_group": "C2/m", "a_b_c_Å": {"r²SCAN": [11.809, 2.91, 5.621], "HSE06": [11.802, 2.908, 5.615], "PBEsol": [11.814, 2.919, 5.635]}, "β_in_r²SCAN_degrees": 104.1, "volume_per_atom_Å3": {"r²SCAN": 9.37, "HSE06": 9.35, "PBEsol": 9.42}, "bulk_modulus_GPa": {"r²SCAN": 203, "HSE06": 203, "PBEsol": 190}, "elastic_constants_in_r²SCAN_GPa": {"C11": 298, "C12": 123, "C13": 147, "C15": -30, "C22": 428, "C23": 71, "C25": 16, "C33": 444, "C35": 17, "C44": 83, "C46": 23, "C55": 113, "C66": 133}, "band_gap_eV": {"r²SCAN": 5.57, "HSE06": 6.6, "PBEsol": 4.55}, "gap_under_pressure_meV_per_GPa": {"r²SCAN": 44.9, "HSE06": 45.4, "PBEsol": 44.9}}, "lowest_form": {"charge": 0, "net_spin_μB": 0, "structure_in_r²SCAN": {"point_group_within_0.1_Å": "-1", "in_words": "One Pt lies between the sites, with 2 O at 1.96 Å, 2 Al at 2.34 to 2.35 Å and 2 Al at 2.56 to 2.59 Å. One O has 2 Al at 1.83 to 1.89 Å, 1 Pt at 1.96 Å and 1 Al at 2.10 Å, and lies 0.50 Å from a site of O, which in the perfect crystal has 3 neighbours at a mean 1.83 Å. The host's other largest moves are O by 0.47 Å.", "nearest_atoms_Å": ["O 0.83 0.43 -0.28", "Pt -0.83 -0.43 0.28", "Al 0.75 1.81 -1.48", "Al 0.93 0.34 1.61", "O -2.50 -1.29 0.85", "Al 0.78 -1.25 -1.54", "Al -2.62 -1.21 -1.03", "Al -2.47 0.37 2.11"]}, "Bader_charges_and_volumes_in_r²SCAN": "Pt -0.50 e and 19.0 Å³; O -1.49 e and 11.0 Å³; the perfect host's Al +2.59 e and 3.3 Å³; the perfect host's O -1.73 e and 13.4 Å³", "elastic_dipole_eV": {"r²SCAN": [24.9, 22.5, 27.8, 6.3, -0.6, 3.5], "HSE06": [24.6, 22.1, 27.2, 6.2, -0.5, 3.5], "PBEsol": [22.8, 21.2, 25.6, 6.1, -0.3, 3.5]}, "relaxation_volume_Å3": {"r²SCAN": 19.6, "HSE06": 19.3, "PBEsol": 19.4}}, "saddle": {"charge": 0, "net_spin_μB": 0, "structure_in_r²SCAN": {"point_group_within_0.1_Å": "1", "in_words": "One Pt lies between the sites, with 1 O at 1.97 Å, 2 O at 2.16 to 2.29 Å, 3 Al at 2.28 to 2.42 Å and 1 Al at 2.64 Å. One O has 2 Al at 1.76 Å and 1 Pt at 1.97 Å, and lies 0.72 Å from a site of O, which in the perfect crystal has 3 neighbours at a mean 1.83 Å. The host's other largest moves are Al by 0.40 Å, O by 0.35 Å and O by 0.30 Å.", "nearest_atoms_Å": ["O 0.50 0.85 0.01", "Pt -0.50 -0.85 -0.01", "Al 0.86 0.28 1.64", "Al 0.71 1.82 -1.44", "O -2.40 -1.32 0.92", "Al 0.94 -1.37 -1.70", "O 0.45 -2.90 -0.29", "Al -2.65 -1.26 -0.93", "O -1.37 -1.31 -2.27", "Al 0.78 -2.65 1.44"]}, "Bader_charges_and_volumes_in_r²SCAN": "Pt -0.56 e and 19.0 Å³; O -1.43 e and 11.3 Å³", "elastic_dipole_eV": {"r²SCAN": [27.2, 25.7, 30.2, 3.1, 1.4, 4.7], "HSE06": [26.8, 25.2, 29.3, 3.1, 1.6, 4.5], "PBEsol": [25.1, 23.3, 28.2, 2.7, 1.4, 4.3]}, "relaxation_volume_Å3": {"r²SCAN": 21.7, "HSE06": 21.3, "PBEsol": 21.4}}, "hop": {"largest_moves_between_its_ends": "Pt by (0.6, -0.7, -0.5) Å", "barrier_eV": {"r²SCAN": 0.93, "HSE06": 0.96, "PBEsol": 0.96}, "migration_dipole_eV": {"r²SCAN": [2.3, 3.2, 2.4, 3.1, 2.1, 4.7], "HSE06": [2.2, 3.1, 2.1, 3.1, 2.1, 4.5], "PBEsol": [2.2, 2.1, 2.5, 2.7, 1.6, 4.3]}, "migration_volume_Å3": {"r²SCAN": 2.1, "HSE06": 2.0, "PBEsol": 2.0}, "slopes_of_the_barrier": {"meV_per_%_of_biaxial_strain": {"(0 0 1)": {"r²SCAN": -48, "HSE06": -46, "PBEsol": -34}}, "meV_per_%_of_strain_under_uniaxial_stress": {"[1 0 0]": {"r²SCAN": -15, "HSE06": -15, "PBEsol": -15}}}, "classical_rates_with_an_assumed_prefactor_of_1e13_per_s": {"at_400_°C": {"log10_of_hops_per_s": {"r²SCAN": 6.1, "HSE06": 5.8, "PBEsol": 5.8}, "factor_at_1_GPa_of_pressure": {"r²SCAN": 0.8, "HSE06": 0.81, "PBEsol": 0.81}, "range_of_the_methods_in_decades": 0.2}}}, "agreement_of_the_methods": "Each of the defect's volumes and slopes has 3 methods. Of the 5 that aren't close to zero, they agree on every sign, and their range is a median 2% of the largest size.", "series_in_r²SCAN": {"hydrostatic_pressure": {"volume_change_%": [-1.5, 0.0, 1.5], "pressure_GPa": [3.14, 0.0, -2.97], "lowest_form": {"change_in_formation_energy_meV": [382, 0, -366], "mean_distance_from_Pt_to_its_2_nearest_O_Å": [1.957, 1.961, 1.965]}, "saddle": {"change_in_formation_energy_meV": [422, 0, -407], "mean_distance_from_Pt_to_its_2_nearest_O_Å": [2.058, 2.065, 2.072]}, "barrier_eV": [0.967, 0.927, 0.887]}, "biaxial_strain_on_(0 0 1)": {"strain_%": [-2.0, -1.0, 0.0, 1.0, 2.0], "stress_GPa": [-8.51, -4.3, 0.0, 4.27, 8.45], "volume_change_per_unit_strain": 1.5, "lowest_form": {"change_in_formation_energy_meV": [732, 349, 0, -322, -624], "mean_distance_from_Pt_to_its_2_nearest_O_Å": [1.949, 1.955, 1.961, 1.967, 1.974]}, "saddle": {"change_in_formation_energy_meV": [808, 392, 0, -374, -736], "mean_distance_from_Pt_to_its_2_nearest_O_Å": [2.045, 2.055, 2.065, 2.074, 2.086]}, "barrier_eV": [1.003, 0.97, 0.927, 0.875, 0.816]}, "uniaxial_stress_along_[1 0 0]": {"strain_%": [-1.0, 0.0, 1.0], "stress_GPa": [-2.09, 0.0, 2.14], "volume_change_per_unit_strain": 0.45, "lowest_form": {"change_in_formation_energy_meV": [108, 0, -105], "mean_distance_from_Pt_to_its_2_nearest_O_Å": [1.96, 1.961, 1.963]}, "saddle": {"change_in_formation_energy_meV": [122, 0, -121], "mean_distance_from_Pt_to_its_2_nearest_O_Å": [2.062, 2.065, 2.067]}, "barrier_eV": [0.942, 0.927, 0.912]}}, "run_times": ["r²SCAN relaxation and search for lower states of the perfect supercell, in the DFT code (190 atoms): 121 s on 8 vCPUs (AMD EPYC).", "r²SCAN relaxation and search for lower states, in the DFT code (191 atoms): 251 s on 8 vCPUs (AMD EPYC 9755).", "r²SCAN relaxations and searches for lower states under strain of the perfect supercell, in the DFT code, 3 runs (190 atoms): 175 to 450 s each on 8 vCPUs (AMD EPYC).", "r²SCAN relaxations and searches for lower states under strain, in the DFT code (191 atoms): 1,897 s on 8 vCPUs (AMD EPYC 9755).", "r²SCAN saddle search and search for lower states, in the DFT code (191 atoms): 791 s on 8 vCPUs (AMD EPYC 9755).", "r²SCAN saddle searches and searches for lower states under strain, in the DFT code (191 atoms): 1,471 s on 8 vCPUs (AMD EPYC 9755).", "HSE06 relaxation and search for lower states of the perfect supercell, in the DFT code (190 atoms): 25 s on one H200.", "HSE06 relaxation and search for lower states, in the DFT code (191 atoms): 31 s on one H100.", "HSE06 saddle search and search for lower states, in the DFT code (191 atoms): 27 s on one H100.", "PBEsol relaxation and search for lower states of the perfect supercell, in the DFT code (190 atoms): 55 s on 8 vCPUs (AMD EPYC).", "PBEsol relaxation and search for lower states, in the DFT code (191 atoms): 96 s on 8 vCPUs (AMD EPYC 9755).", "PBEsol saddle search and search for lower states, in the DFT code (191 atoms): 170 s on 8 vCPUs (AMD EPYC 9755)."]}